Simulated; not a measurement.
{"formula": "Y2Se2S", "space_group": "Cmcm", "property": "band gap under pressure", "method": {"name": "r²SCAN, from cells of slightly less and more volume with the shape and atoms relaxed, at 0 K", "program": "dft", "known_error": "In our tests of r²SCAN on nine mostly stiff crystals without moments, the gap's dE/d ln V was on average 1.0 eV from the measured one and its dE/dP 7 meV per GPa, though a soft crystal's error per GPa can be many times that."}, "values": {"gap_slope_with_pressure_meV_per_GPa": -40.2, "gap_slope_with_log_volume_eV": 2.99, "least_direct_gap_slope_with_log_volume_eV": 2.32, "hydrostatic_bulk_modulus_GPa": 74.3}, "structure": {"cell": {"a": 3.969, "b": 13.076, "c": 9.535}, "sites": [["Y", "4a", 0, 0, 0], ["Y", "4c", 0, 0.2622, 0.25], ["Se", "8f", 0, 0.3521, 0.5669], ["S", "4c", 0, 0.9044, 0.25]], "relaxed_in": "r²SCAN", "starting_structure": "a guess, made by putting other elements into another crystal's structure, and relaxing or resizing it with learned potentials"}, "ground_state": {"method": "r²SCAN", "program": "dft", "energy_above_hull_meV_per_atom": 13, "band_gap_eV": 0.91, "magnetic_order": "none"}, "notes_on_the_results": {"notes": ["With 2% less and more volume (steps of 0.02 in ln V), and the shape and atoms relaxed, the pressure changes by +1.55 and −1.42 GPa, which is a bulk modulus of 74.3 GPa. Each 1% of volume changes a by 0.32%, b by 0.34% and c by 0.34%.", "The r²SCAN gap changes by −60 meV when squeezed and by +59 meV when stretched, so dE/d ln V is 2.99 eV and dE/dP is −40.2 meV per GPa.", "The least direct gap changes by −47 meV when squeezed and by +46 meV when stretched, so its dE/d ln V is 2.32 eV and its dE/dP is −31.3 meV per GPa.", "The remaining notes are on the crystal's structure and ground state.", "At its size, the gap in r²SCAN is typically 20 to 40% too narrow, by our tests, and can be under half the real one."]}, "run_times": {"this_property": ["r²SCAN relaxation in a fixed cell, 6 runs (10 atoms, 160 k-points): from 8 s (1 step) to 18 s (4 steps) on 16 vCPUs (AMD EPYC), summing to 76 s.", "r²SCAN single point with band energies, 3 runs (10 atoms, 96 k-points, bands at 29 k-points): 20 to 21 s each on 4 vCPUs (AMD EPYC), summing to 61 s.", "Together these used 24 vCPU-minutes."]}}